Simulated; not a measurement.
{"formula": "Rh5Pt3", "space_group": "Cmmm", "property": "orbital make-up of the electronic states", "method": {"name": "r²SCAN, with Löwdin's projections of the states", "program": "our DFT code", "known_error": "In our tests on 61 crystals, our DFT code and VASP agreed within 0.05 eV on a centre and 1 point on a share nine times in ten, but another choice of orbitals often changes a share by 10 to 60% of itself, and typically moves a centre by 0.1 eV, or by 0.3 for an early metal's d and 0.7 for a metal's p."}, "notes": ["Our DFT code projects the states on free atoms' orbitals, made orthogonal by Löwdin's method, and our own script averages over energy, so counts and shares are approximate.", "A shell's centre is the mean energy of the middle 80% of its filled states, over all its element's atoms, and its marks are the means around their 10% and 90% points. Its count includes its share of the bonds, so a formally empty shell has one too.", "Energies are from the Fermi level, and states are counted down to −12 eV. A shell may have gaps between its marks, so its centre is a mean and needn't be a level. Weight in a distant band can pull a mark far out, and the centre too.", "Densities of states are of both spins, and are converged to about 5%, except beside narrow peaks and in dips. Those at the Fermi level are averaged over about 0.1 eV, so beside a steep edge they take in its tail.", "The rest of the states lies in shells that aren't named, such as most elements' outer s, or in no orbital, as between the atoms. Most metals' empty p shells aren't projected on, so their neighbours' counts and shares take in part of that weight.", "These states are calculated without spin–orbit coupling, which would split Pt 5d."], "values": {"filled_shells": {"Rh 4d": {"electrons_per_atom": 8.2, "centre_eV": -2.94, "lower_mark_eV": -5.8, "upper_mark_eV": -0.6}, "Pt 5d": {"electrons_per_atom": 8.8, "centre_eV": -3.96, "lower_mark_eV": -6.1, "upper_mark_eV": -1.1}}, "states_at_the_fermi_level_per_eV_per_atom": 1.5, "mean_states_per_eV_per_atom_in_ranges_from_the_fermi_level": {"−1.5 to 0 eV": 1.25, "−0.3 to 0 eV": 1.33, "0 to 0.3 eV": 1.83, "0 to 1.5 eV": 0.89}, "shares_at_the_fermi_level_percent": {"Rh 4d": 68, "Pt 5d": 28, "the rest": 3}, "states_at_the_fermi_level_per_eV_per_atom_of_its_element": {"Rh 4d": 1.64, "Pt 5d": 1.14}}, "structure": {"cell": {"a": 7.709, "b": 7.705, "c": 3.852}, "sites": [["Rh", "2a", 0, 0, 0], ["Rh", "4e", 0.25, 0.25, 0], ["Rh", "4j", 0, 0.248, 0.5], ["Pt", "2b", 0.5, 0, 0], ["Pt", "4h", 0.2468, 0, 0.5]], "relaxed_in": "r²SCAN", "starting_structure": "a calculated one from the Alexandria database"}, "ground_state": {"method": "r²SCAN", "program": "our DFT code", "energy_above_hull_meV_per_atom": 7, "magnetic_order": "none"}, "notes_on_the_results": {"notes": ["Within 1.5 eV of the Fermi level the density of states, per eV and atom and averaged over about 0.1 eV, is highest (1.93) at +0.25 eV. Within 1.5 eV of the Fermi level it is lowest (0.24) at +1.25 eV."]}, "run_times": {"this_property": ["Our DFT code, r²SCAN single point with density of states (8 atoms, 441 k-points, 2,448-point k-mesh for the density of states): 30 s on 16 vCPUs (Intel Xeon)."]}}